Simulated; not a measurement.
{"material": "amorphous SiO₂/largely crystalline HfO₂ with an oxide layer of 50% Sr and 50% Zr, at 10.9×10¹⁴ cations/cm²", "family": "thinner and thicker dipole layers between amorphous silica and largely crystalline hafnia", "design": {"dopant": "Zr", "codopant": "Sr", "share": 50, "cations": 12}, "added_cations_1e14_per_cm2": {"Sr": 5.44, "Zr": 5.44}, "method": "Learned potentials made this structure. NEP89 quenched the two films, and PET-MAD relaxed them, and then, with every mass set to 25 u, melted the middle of the stack at 5000 K, held it at 3200 K for 4.5 ps, cooled it to 1400 K in 9 ps and then to 100 K, and relaxed it. r²SCAN at 500 eV (PAW, Γ point, dipole correction) then relaxed it for up to 12 steps, towards 0.12 eV/Å. Atoms tagged 0 stayed where the potentials put them, and those tagged 2 moved as one body. The undoped stacks' and crystalline oxides' values were calculated beforehand in the DFT code, with the same PAW files. A threshold shift is the vacuum step of a blank, which is the same stack with a layer of HfO₂, less this stack's. The blank's layer has as many cations as this one. What HSE06 adds to the blank is taken from a blank with eight. No cell was tested for whether bonds still join the silica to the hafnia.", "check_against_measurements": "At this dose the method failed its check. With La, Al and Y, mean shifts from the blank were 0.37 V off, where predicting no shift gives 0.29, though the three came out in the measured order. From the stack with no layer, which wasn't the check's zero, they were 0.20 V off. The measured values were interpolated or scaled from other doses, and the other elements and quantities are unchecked at this one. Measured with Sr alone, in other stacks: the most negative of five caps of unknown dose (Kirsch et al., Applied Physics Letters, 2008), whose shifts were 0.25 to 0.6 V in size (Sivasubramani et al., VLSI Symposium 2007). No measured shift was compared for Zr.", "limits": "There is no silicon channel, gate metal or fixed charge, and the layer was put at the interface by hand. The potentials have no explicit long-range electrostatics. PET-MAD's energies favour large dipoles more than r²SCAN's do, so it probably exaggerates differences between layers. The slab's free faces can set its gap. The melt's height is fixed by an assumed volume for each oxide, which the added thickness mostly repeats.", "note": "This is one small glass. Its step scatters from glass to glass by 0.6 to 1.2 V, depending on the layer, so only the mean of many is a prediction. A state's shares are as the DFT code divides it among the atoms, and another division would give other shares.", "zero_of_the_shifts": "The blank only adds HfO₂ to HfO₂, which should shift nothing, yet its vacuum step lies 0.41 ± 0.05 V from that of the stack with no layer, for an unknown cause. So the zero of these shifts is unsure by about that much, and those from the blank were mostly more negative than the measured ones.", "threshold_shift_of_all_cells_V": {"mean": -0.906, "standard_error": 0.074, "cells": 127, "mean_from_the_stack_with_no_layer": -0.501}, "r2SCAN": {"vacuum_step_hafnia_less_silica_eV": -0.731, "slab_gap_eV": 4.145, "highest_filled_state_shares": {"O": 0.95, "Si": 0.0, "Hf": 0.05, "Zr": 0.0, "Sr": 0.0}, "lowest_empty_state_shares": {"O": 0.51, "Si": 0.04, "Hf": 0.11, "Zr": 0.28, "Sr": 0.06}, "threshold_shift_V": -1.115, "largest_force_left_eV_per_angstrom": 0.064, "dopants": {"Sr": {"effective_coordination_number": 5.45, "oxygen_bond_angstrom": 2.555, "share_of_its_oxygens_on_Si": 0.48, "share_of_its_oxygens_on_Hf": 0.41}, "Zr": {"effective_coordination_number": 5.01, "oxygen_bond_angstrom": 2.062, "share_of_its_oxygens_on_Si": 0.05, "share_of_its_oxygens_on_Hf": 0.68}}, "Si_O_Si_bridges": 44, "oxygens_on_one_Si": 9, "O_O_bonds": 0}, "structure_from_the_learned_potentials": {"cell_angstrom": [10.5, 10.5, 31.0], "elements": "O O Si O O O O Si Si O O Si O O O Si O O Si Si Si O O Si O O O Si O O Si Si O O O O O Si Si O O O Si Si O O Si O O Si O O O O O O O O O Si O Si Si O O O O Si Si O O Si O Hf O Hf O Hf Hf O O Hf Hf O O O O Hf O O O O O O O Hf O Hf O Hf O Hf O O Hf O O Hf O O O Hf O Hf O O O O O Hf O O O Hf O O O O Hf Hf O Hf Hf Hf O O O Hf O O O O O Hf O Zr Zr O O O O Sr O Sr Sr O O Zr Sr O O O O Zr O O Zr O O Sr Zr O O Sr", "tags": "011101000101001110010010000011001100010010101110111010100001101011110111112211121121222211222112111112122111222222221111121112121221121222211222111111111111111111111111111111", "positions_angstrom": [[2.293, 9.936, 7.464], [7.577, 0.822, 10.424], [4.868, 8.548, 11.508], [2.569, 5.714, 10.96], [10.026, 10.475, 7.669], [7.722, 7.032, 10.563], [7.614, 9.796, 6.36], [3.198, 8.731, 6.87], [0.568, 2.601, 8.937], [1.312, 0.022, 12.337], [9.346, 1.275, 5.572], [0.266, 1.151, 12.894], [1.461, 1.271, 8.945], [9.196, 4.045, 5.704], [3.534, 3.348, 11.108], [6.394, 6.346, 10.076], [2.17, 4.642, 13.957], [6.15, 9.936, 8.516], [1.002, 10.329, 8.364], [6.767, 3.99, 12.004], [3.392, 6.002, 7.746], [3.493, 7.612, 8.022], [8.16, 3.252, 11.63], [0.441, 7.893, 6.069], [5.853, 1.203, 6.554], [0.282, 7.858, 7.711], [1.754, 5.787, 7.812], [6.083, 5.442, 7.011], [0.326, 5.433, 12.396], [5.051, 8.164, 13.069], [0.398, 6.431, 8.521], [9.341, 2.633, 6.493], [6.168, 4.841, 10.77], [5.738, 2.707, 12.294], [2.081, 8.043, 5.797], [0.166, 2.857, 7.395], [4.703, 9.292, 6.388], [2.91, 4.362, 10.027], [6.062, 10.117, 6.899], [10.09, 9.16, 5.488], [5.978, 9.615, 10.981], [6.029, 2.026, 9.015], [0.649, 4.22, 13.499], [9.2, 10.286, 6.264], [0.988, 9.491, 9.851], [1.463, 3.785, 9.579], [1.76, 9.323, 11.298], [9.614, 5.577, 7.926], [9.476, 0.962, 11.93], [4.342, 2.053, 11.675], [9.722, 2.417, 9.79], [6.267, 6.156, 8.454], [1.205, 7.9, 12.024], [4.55, 5.86, 6.545], [0.738, 2.694, 12.856], [10.116, 6.56, 5.558], [7.469, 5.895, 6.238], [5.995, 3.833, 7.015], [8.076, 2.392, 7.473], [6.007, 0.501, 9.815], [3.336, 9.099, 11.182], [9.087, 5.544, 6.349], [8.663, 1.923, 10.877], [3.85, 4.76, 8.716], [7.349, 1.412, 14.407], [6.732, 4.818, 13.364], [5.051, 7.146, 10.655], [1.139, 6.38, 11.39], [6.465, 2.39, 7.497], [4.562, 0.986, 10.526], [0.261, 6.592, 10.073], [8.505, 0.258, 14.663], [6.536, 4.988, 21.841], [6.556, 3.57, 19.006], [4.756, 0.555, 23.502], [8.248, 1.816, 25.081], [10.178, 1.329, 18.017], [3.153, 3.675, 19.724], [4.511, 0.646, 17.939], [6.494, 2.968, 25.51], [2.812, 9.831, 21.859], [8.382, 0.707, 21.392], [9.994, 4.402, 23.979], [0.891, 8.989, 16.402], [4.755, 5.804, 23.497], [10.001, 0.526, 25.456], [1.244, 0.56, 23.498], [4.75, 7.064, 25.078], [6.431, 10.379, 18.205], [7.408, 2.616, 17.437], [10.003, 8.217, 25.508], [8.251, 8.532, 23.695], [4.752, 8.531, 23.69], [4.536, 6.395, 15.728], [4.922, 4.892, 19.737], [4.748, 1.816, 25.081], [1.159, 9.79, 19.826], [4.697, 5.942, 21.464], [8.249, 9.359, 13.902], [5.233, 1.718, 14.484], [4.393, 9.871, 19.484], [1.245, 1.817, 25.08], [3.254, 7.586, 18.278], [1.245, 3.284, 23.689], [1.247, 7.067, 25.075], [2.914, 7.033, 21.652], [1.258, 7.379, 19.82], [8.176, 0.864, 18.016], [6.504, 0.526, 25.453], [4.748, 3.278, 23.686], [2.997, 5.775, 25.441], [10.0, 9.654, 23.982], [8.243, 5.81, 23.498], [2.996, 4.397, 23.976], [8.245, 3.283, 23.691], [1.239, 5.808, 23.495], [3.118, 4.508, 21.704], [8.613, 10.486, 16.262], [6.727, 9.917, 21.646], [1.227, 5.907, 21.334], [10.077, 1.77, 21.385], [2.998, 8.214, 25.507], [8.198, 4.919, 19.49], [3.001, 8.577, 20.296], [9.976, 4.622, 21.776], [6.498, 5.775, 25.454], [9.93, 9.804, 21.85], [6.498, 8.216, 25.512], [6.353, 9.057, 19.85], [6.503, 9.65, 23.984], [8.256, 0.559, 23.5], [1.27, 0.642, 21.334], [8.362, 5.831, 21.378], [6.496, 4.401, 23.981], [4.468, 3.335, 15.244], [9.995, 2.968, 25.508], [2.998, 0.525, 25.449], [8.249, 7.064, 25.082], [2.997, 2.966, 25.506], [1.465, 4.755, 19.687], [7.691, 2.074, 19.97], [1.25, 8.534, 23.684], [9.994, 5.776, 25.451], [3.001, 9.65, 23.982], [1.544, 2.468, 15.984], [1.298, 7.449, 17.629], [0.895, 0.605, 16.648], [6.451, 5.045, 17.574], [1.352, 5.944, 16.407], [3.346, 4.481, 17.75], [3.858, 1.372, 13.066], [10.135, 3.26, 19.593], [7.849, 7.5, 20.177], [4.419, 5.762, 13.273], [6.178, 8.417, 15.28], [8.523, 10.034, 19.64], [9.756, 7.52, 18.268], [2.583, 4.084, 15.909], [7.751, 4.175, 15.438], [10.148, 0.762, 14.387], [5.041, 7.686, 20.582], [4.968, 0.402, 15.908], [2.591, 0.493, 17.551], [7.891, 6.584, 18.043], [8.169, 6.615, 16.083], [2.173, 2.06, 20.274], [9.97, 8.517, 20.157], [6.206, 7.681, 18.001], [10.007, 7.092, 21.574], [8.325, 9.08, 11.369], [4.643, 6.185, 17.624], [10.014, 4.453, 14.585], [4.798, 2.41, 18.878], [10.119, 7.04, 14.815]]}, "structure_after_r2SCAN": {"cell_angstrom": [10.5, 10.5, 31.0], "elements": "O O Si O O O O Si Si O O Si O O O Si O O Si Si Si O O Si O O O Si O O Si Si O O O O O Si Si O O O Si Si O O Si O O Si O O O O O O O O O Si O Si Si O O O O Si Si O O Si O Hf O Hf O Hf Hf O O Hf Hf O O O O Hf O O O O O O O Hf O Hf O Hf O Hf O O Hf O O Hf O O O Hf O Hf O O O O O Hf O O O Hf O O O O Hf Hf O Hf Hf Hf O O O Hf O O O O O Hf O Zr Zr O O O O Sr O Sr Sr O O Zr Sr O O O O Zr O O Zr O O Sr Zr O O Sr", "tags": "011101000101001110010010000011001100010010101110111010100001101011110111112211121121222211222112111112122111222222221111121112121221121222211222111111111111111111111111111111", "positions_angstrom": [[2.293, 9.936, 7.464], [7.618, 0.816, 10.384], [4.957, 8.532, 11.489], [2.634, 5.7, 10.912], [10.026, 10.475, 7.669], [7.824, 6.946, 10.51], [7.614, 9.796, 6.36], [3.198, 8.731, 6.87], [0.568, 2.601, 8.937], [1.475, -0.0, 12.244], [9.346, 1.275, 5.572], [0.401, 1.101, 12.771], [1.461, 1.271, 8.945], [9.196, 4.045, 5.704], [3.572, 3.306, 11.078], [6.47, 6.289, 10.065], [2.408, 4.476, 13.801], [6.15, 9.936, 8.516], [1.002, 10.329, 8.364], [6.825, 3.924, 11.93], [3.392, 6.002, 7.746], [3.493, 7.612, 8.022], [8.24, 3.185, 11.667], [0.441, 7.893, 6.069], [5.853, 1.203, 6.554], [0.282, 7.858, 7.711], [1.754, 5.787, 7.812], [6.083, 5.442, 7.011], [0.466, 5.408, 12.412], [5.123, 8.195, 13.052], [0.398, 6.431, 8.521], [9.341, 2.633, 6.493], [6.253, 4.756, 10.671], [5.812, 2.625, 12.184], [2.081, 8.043, 5.797], [0.166, 2.857, 7.395], [4.703, 9.292, 6.388], [2.933, 4.326, 10.017], [6.062, 10.117, 6.899], [10.09, 9.16, 5.488], [6.054, 9.605, 10.96], [6.029, 2.026, 9.015], [0.85, 4.128, 13.438], [9.2, 10.286, 6.264], [1.023, 9.453, 9.817], [1.475, 3.775, 9.579], [1.862, 9.278, 11.231], [9.614, 5.577, 7.926], [9.616, 0.889, 11.799], [4.378, 2.002, 11.626], [9.708, 2.45, 9.747], [6.267, 6.156, 8.454], [1.3, 7.874, 11.979], [4.55, 5.86, 6.545], [0.856, 2.644, 12.703], [10.116, 6.56, 5.558], [7.469, 5.895, 6.238], [5.995, 3.833, 7.015], [8.076, 2.392, 7.473], [6.035, 0.492, 9.809], [3.426, 9.022, 11.081], [9.087, 5.544, 6.349], [8.72, 1.884, 10.858], [3.85, 4.76, 8.716], [7.548, 1.212, 14.166], [6.791, 4.79, 13.255], [5.161, 7.092, 10.698], [1.215, 6.356, 11.365], [6.465, 2.39, 7.497], [4.558, 0.931, 10.469], [0.284, 6.559, 10.078], [8.709, 0.079, 14.462], [6.951, 4.715, 21.572], [6.953, 3.352, 18.794], [5.177, 0.308, 23.248], [8.669, 1.569, 24.827], [10.504, 1.073, 17.738], [3.548, 3.433, 19.512], [4.872, 0.43, 17.782], [6.915, 2.72, 25.256], [3.206, 9.583, 21.604], [8.785, 0.456, 21.148], [10.415, 4.155, 23.725], [1.238, 8.815, 16.108], [5.176, 5.557, 23.243], [10.422, 0.279, 25.201], [1.665, 0.313, 23.244], [5.171, 6.817, 24.824], [6.774, 10.16, 18.007], [7.752, 2.401, 17.207], [10.424, 7.97, 25.254], [8.672, 8.285, 23.441], [5.173, 8.284, 23.436], [4.878, 6.199, 15.571], [5.316, 4.682, 19.484], [5.169, 1.57, 24.827], [1.539, 9.54, 19.556], [5.104, 5.693, 21.225], [8.532, 9.189, 13.658], [5.45, 1.497, 14.332], [4.774, 9.644, 19.302], [1.666, 1.57, 24.826], [3.64, 7.417, 18.035], [1.666, 3.037, 23.434], [1.668, 6.82, 24.821], [3.313, 6.77, 21.4], [1.642, 7.121, 19.562], [8.51, 0.645, 17.795], [6.925, 0.279, 25.199], [5.168, 3.031, 23.432], [3.418, 5.528, 25.186], [10.421, 9.407, 23.728], [8.664, 5.563, 23.244], [3.417, 4.15, 23.722], [8.666, 3.036, 23.436], [1.66, 5.56, 23.241], [3.541, 4.252, 21.461], [8.718, 10.205, 16.035], [7.135, 9.666, 21.424], [1.616, 5.663, 21.083], [10.479, 1.508, 21.115], [3.419, 7.967, 25.252], [8.629, 4.682, 19.231], [3.395, 8.316, 20.059], [10.382, 4.371, 21.524], [6.919, 5.528, 25.2], [10.338, 9.549, 21.594], [6.919, 7.969, 25.258], [6.732, 8.823, 19.629], [6.924, 9.403, 23.73], [8.677, 0.312, 23.246], [1.668, 0.378, 21.078], [8.773, 5.576, 21.128], [6.917, 4.154, 23.727], [4.796, 3.115, 15.146], [10.416, 2.721, 25.254], [3.419, 0.278, 25.195], [8.67, 6.817, 24.828], [3.418, 2.719, 25.252], [1.852, 4.494, 19.463], [8.074, 1.843, 19.74], [1.671, 8.287, 23.43], [10.415, 5.529, 25.196], [3.422, 9.403, 23.727], [1.894, 2.273, 15.78], [1.69, 7.293, 17.375], [1.303, 0.399, 16.431], [6.831, 4.845, 17.371], [1.735, 5.777, 16.199], [3.696, 4.287, 17.557], [3.947, 1.285, 13.01], [10.538, 3.002, 19.342], [8.247, 7.253, 19.938], [4.547, 5.795, 13.154], [6.487, 8.285, 15.203], [8.901, 9.793, 19.395], [10.139, 7.324, 17.989], [2.921, 3.897, 15.734], [7.937, 4.044, 15.229], [10.311, 0.673, 14.252], [5.439, 7.437, 20.347], [5.263, 0.171, 15.744], [2.95, 0.279, 17.386], [8.266, 6.38, 17.823], [8.417, 6.497, 15.859], [2.571, 1.803, 20.025], [10.359, 8.271, 19.908], [6.573, 7.472, 17.806], [10.408, 6.844, 21.321], [8.452, 9.026, 11.193], [5.016, 5.97, 17.456], [10.258, 4.315, 14.564], [5.188, 2.197, 18.682], [10.347, 7.019, 14.647]]}, "run_times": ["melt and quench of 2 cells with the learned potential PET-MAD, 64 runs (174 atoms): 2,868 to 5,263 s each on 4 vCPUs (AMD EPYC, Intel Xeon).", "r²SCAN relaxation, 127 runs (174 atoms): 126 to 1,047 s each on 16 vCPUs (AMD EPYC, Intel Xeon).", "HSE06 single point, 4 runs (174 atoms): 421 to 773 s each on 16 vCPUs (AMD EPYC)."]}